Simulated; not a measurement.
{"step": "CH3C(O)NCH* → CH3C(O)N* + CH*", "face": "Ni(111)", "about": "Part of a network of reactions for the thermal atomic layer deposition of Ni on itself. The slab was cut from the crystal at rev-vdW-DF2's lattice (a = 3.497 Å), and is 6.1 Å thick, with its lowest 50% of atoms held. It's a magnet in rev-vdW-DF2, with up to 0.7 μB on an atom, and the learned potentials that proposed its structures take no spin. In rev-vdW-DF2's tests of this slab with Cl, CO and an adatom, a finer k-mesh than the energies' moved an energy of adsorption by up to 0.01 eV (0.8%), a wider cell (where the site was the same) by 0.007 eV (0.4%), and more held layers by 0.01 eV (0.6%), where the percentages are of those energies' mean size. r²SCAN+rVV10 makes the clean slab a stronger magnet than rev-vdW-DF2 does (0.81 μB an atom against 0.65), and can stand apart on it: counted from CH₄ and H₂, it puts a C atom 0.48 eV higher, against at most 0.13 on the pure metals without spin.", "method": "Plane-wave PAW DFT in our DFT code. rev-vdW-DF2 made the structures and vibrations, from starts that learned potentials proposed, and r²SCAN+rVV10, optB88-vdW and RPBE are single points on those structures. optB88-vdW is close kin to rev-vdW-DF2, so their agreement shows little, and RPBE has no dispersion, so it binds large fragments too weakly. A star marks what is adsorbed. Each fragment is alone in its cell on a clean face, where a film that grows is crowded and rough. Energies are electronic, with no zero-point energy unless they say so. The slab is Ni64, with its lowest 32 atoms held, in a cell of 0.85 nm² by 22.5 Å, with a dipole correction. Its k-mesh is 2×2 shifted for structures and 3×3 shifted for energies, which are extrapolated from a Gaussian smearing of 0.2 eV. Each energy had a search for lower electronic states. rev-vdW-DF2's also tested for a magnet, and the other methods have spin only where it found one. Wavenumbers are with the slab held still, so by the reduced mass the stretch of a bond to one of its atoms is too low, by up to about half where that atom is much the lighter. Reactants and products are each at their lowest found, and apart, from runs that aren't among those timed here. Atoms count as bonded within 1.22 times the sum of their covalent radii plus 0.1 Å, and hollows of different stacking aren't told apart.", "search": "The learned potential PET-MAD began 18 scans and 40 guesses with the bonds half made, and refined the lowest, which it also tried at 24 other places. Another learned potential climbed from 32 copies of the lowest tops. DFT tried 4 of the lowest paths, and a lower one may exist. Moves between sites and conformers are taken to be faster than the step. One calculator jumped between all these structures, which is the likely cause of any warning on its trajectory's energy.", "known_errors": ["Against 15 barriers of small molecules on Ru, Rh, Ir and NiAl, derived from measurements (three are those of functionals that match molecular beams, one of them RPBE), the mean absolute error was 0.41 eV (46% of the mean size) in rev-vdW-DF2, 0.50 (55%) in r²SCAN+rVV10, 0.35 (39%) in optB88-vdW and 0.16 (18%) in RPBE. On average rev-vdW-DF2 put the 7 from the gas 0.56 eV (77%) too low, the 5 splittings on the surface 0.29 eV (31%) too low and the 3 recombinations 0.28 eV (22%) too high. In rev-vdW-DF2, 29 differences between them of over 0.2 eV (0.87 on average) were 58% off, and 86% had the right sign. So rev-vdW-DF2 missed our pass mark (0.2 eV and 25%, with differences under 50% off and 85% right in sign). RPBE met it. Trends between faces are barely tested. No measured case had a halogen, a precursor or a large ligand, or was on Mo or a silicide.", "A random 162 steps were searched again on PET-MAD alone, about three times as hard and from another seed. In rev-vdW-DF2 its top was over 0.1 eV lower (about 14% of a typical barrier) in 24, and that much higher in 11. Only 10 of the lower ones were converged saddles that lead to the products, and those were at most 0.5 eV lower.", "As a test of the program alone, VASP made r²SCAN+rVV10 single points on the same structures for 1099 steps of smaller fragments without spin. Its barriers differed from our DFT code's by a mean 0.004 eV (0.6% of their mean size), and by at most 0.03."], "outcome": "The top is a saddle that was converged on DFT's forces, with a negative curvature along its mode. DFT relaxations from its two sides gave the structures before and after it. Those could stop at 0.05 eV/Å, so either may be a shelf and no true minimum.", "top_above_the_reactants_eV": {"rev-vdW-DF2": 0.94, "r²SCAN+rVV10": 1.03, "optB88-vdW": 0.96, "RPBE": 1.11, "range": "0.17 eV, 17% of their mean size (0.09 eV without RPBE)"}, "reaction_energy_eV": {"rev-vdW-DF2": -0.42, "r²SCAN+rVV10": -0.39, "optB88-vdW": -0.43, "RPBE": -0.42, "range": "0.04 eV, 10% of their mean size (0.04 eV without RPBE)", "signs": "agree"}, "rates": {"about": "By transition-state theory, at kT/h over the highest in free energy of the top and the two sides, with no tunnelling, diffusion or count of equivalent paths. Where two fragments meet, a constant is per site, and is to be multiplied by both coverages. The adsorbate's atoms vibrate harmonically on a rigid slab, with imaginary modes and those under 50 cm⁻¹ raised to that, which understates the entropy of what is loosely bound.", "°C": [200, 300, 400], "forward": {"rev-vdW-DF2_zero_point_change_to_the_top_eV": -0.09, "rev-vdW-DF2_prefactor_over_the_top_at_300_°C_per_s": "5.7e+12", "log10_rate_constant_per_s": {"rev-vdW-DF2": [3.6, 5.3, 6.4], "r²SCAN+rVV10": [2.6, 4.5, 5.7], "optB88-vdW": [3.4, 5.1, 6.3], "RPBE": [1.8, 3.8, 5.2], "range": [1.8, 1.5, 1.2], "range_without_RPBE": [1.0, 0.8, 0.7]}}, "backward": {"rev-vdW-DF2_zero_point_change_to_the_top_eV": -0.03, "rev-vdW-DF2_prefactor_over_the_top_at_300_°C_per_s": "5.1e+12", "log10_rate_constant_per_s": {"rev-vdW-DF2": [-1.5, 1.0, 2.8], "r²SCAN+rVV10": [-2.2, 0.4, 2.3], "optB88-vdW": [-1.9, 0.7, 2.5], "RPBE": [-3.3, -0.5, 1.5], "range": [1.8, 1.5, 1.3], "range_without_RPBE": [0.7, 0.6, 0.5]}}}, "in_rev-vdW-DF2": {"apart": {"CH3C(O)NCH*": "C to 2 Ni; N to 2 Ni; O to 1 Ni", "CH3C(O)N*": "N to 3 Ni; O to 1 Ni", "CH*": "C to 3 Ni"}, "along_the_path": {"before": {"eV_against_the_top_on_the_structures_mesh": -0.46, "parting_C1–N3_Å": 1.37, "bonded": "C to 2 Ni; N to 2 Ni; C to 1 Ni; O to 1 Ni"}, "top": {"eV_against_the_top_on_the_structures_mesh": 0.0, "parting_C1–N3_Å": 1.76, "bonded": "C to 3 Ni; N to 3 Ni; C to 1 Ni; O to 1 Ni"}, "after": {"eV_against_the_top_on_the_structures_mesh": -1.06, "parting_C1–N3_Å": 2.75, "bonded": "C to 3 Ni; N to 3 Ni; C to 1 Ni; O to 1 Ni"}}, "at_the_top": {"bonds_to_the_slab_Å": {"C1–Ni(s)": [1.85, 1.86, 2.1], "N3–Ni(s)": [1.9, 1.91, 2.2], "C4–Ni(s)": [2.27], "O9–Ni(s)": [2.0]}, "own_bonds_Å": {"C1–H2": 1.1, "C1–N3": 1.76, "N3–C4": 1.4, "C4–C5": 1.5, "C5–H6": 1.1, "C5–H7": 1.1, "C5–H8": 1.1, "C4–O9": 1.28}, "bader_charge_e": -1.0, "bader_charges_e": {"C1": -0.28, "H2": 0.09, "N3": -0.96, "C4": 1.09, "C5": 0.03, "H6": 0.04, "H7": 0.04, "H8": 0.04, "O9": -1.08}, "work_function_eV": {"clean": 5.33, "with_it": 4.62}, "d_band_centre_of_the_bonded_atoms_when_clean_eV": -1.46, "moment_of_the_cell_μB": {"clean": 41.45, "with_it": 39.84}, "largest_move_of_a_slab_atom_Å": 0.18, "wavenumbers_cm-1": "525i 80 107 137 143 203 267 278 428 487 507 579 632 668 862 959 982 988 1179 1336 1349 1413 1420 2935 3006 3013 3056", "structure_Å": "C1 0.00 0.00 1.27; H2 0.24 0.14 2.33; N3 -1.76 0.07 1.31; C4 -2.47 0.98 2.09; C5 -3.31 0.44 3.21; H6 -3.59 -0.60 3.04; H7 -2.72 0.51 4.15; H8 -4.21 1.06 3.34; O9 -2.24 2.24 2.03; Ni(s) 0.37 -1.37 0.08; Ni(s) -0.83 0.93 -0.12; Ni(s) 1.57 0.79 0.10; Ni(s) -2.13 -1.36 0.12; Ni(s) -3.40 0.80 0.03; Ni(s) -2.14 2.97 0.17"}}, "run_times": ["a search for a fragment's poses with the learned potential PET-MAD (73 atoms): 828 s on 16 vCPUs (AMD EPYC).", "a search for a step's saddles with the learned potential PET-MAD (73 atoms): 1,205 s on 16 vCPUs (AMD EPYC).", "rev-vdW-DF2 search for a saddle and its ends in our DFT code, with the learned potential PET-MAD choosing the steps, 2 runs (73 atoms): 1,210 to 2,144 s each on 16 vCPUs (Intel Xeon).", "rev-vdW-DF2 relaxation of a slab in our DFT code (64 atoms): 78 s on 16 vCPUs (AMD EPYC).", "rev-vdW-DF2 single point on a slab in our DFT code, with a search for lower electronic states, 3 runs (64 to 73 atoms): 145 to 326 s each on 16 vCPUs (AMD EPYC, Intel Xeon).", "r²SCAN+rVV10 single point on a slab in our DFT code, with a search for lower electronic states, 2 runs (64 to 73 atoms): 550 to 1,038 s each on 16 vCPUs (Intel Xeon).", "optB88-vdW single point on a slab in our DFT code, with a search for lower electronic states, 2 runs (64 to 73 atoms): 158 to 320 s each on 16 vCPUs (AMD EPYC, Intel Xeon).", "RPBE single point on a slab in our DFT code, with a search for lower electronic states, 2 runs (64 to 73 atoms): 281 to 316 s each on 16 vCPUs (Intel Xeon).", "searches for saddles and their ends with a learned potential, and not DFT (73 atoms): 19 s on one shared H100.", "rev-vdW-DF2 force constants of an adsorbate by finite differences in our DFT code, 2 runs (73 atoms): 816 to 845 s each on 16 vCPUs (AMD EPYC, Intel Xeon)."]}